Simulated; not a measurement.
{"series": "The residual resistivity of TiAl (L10) with Al on sites of Ti", "what_changes": "their number", "about": "These values are gathered from the members' own records, and the series may have further members that aren't given here. A pair of members is compared in the methods that have both. The methods disagree on it if two put it in opposite orders, each by more than any stated margin, and it's otherwise too close to tell if one is within that margin. Signs are counted likewise. A percentage is null where the mean size is within the margin. Agreement between methods doesn't show that they're right.", "quantities": [{"quantity": "the residual resistivity, in µΩ·cm", "methods_and_checks": ["The Kubo–Greenwood formula on plane-wave DFT in VASP, with our own extrapolation from an added scattering rate η to none, in three random supercells of about 200 sites, with their atoms at rest after relaxations by a learned potential and then PBEsol. The cells' scatter leaves a value unsure by several per cent or more, in all the methods alike, so close members' order is unsure. We didn't calculate whether a crystal would hold so much disorder. We compared about 680 of our results with about 3 defects for each 100 sites, in PBEsol, with the dilute limit by another method and program, which they needn't match exactly. In hosts with ample carriers, about 530 defects with no spin gave a median of 0.99 times that limit, with four fifths between 0.78 and 1.22 times, and all between 0.3 and 2.5. Another 70 weak scatterers, whose limit is under 5 µΩ·cm, gave 0.8 to 2.3 times, and 34 that were run with spin 0.2 to 1.9. In semimetals and other hosts with few carriers, 46 gave 0.1 to 3.3 times. That leaves out the cases that we call unresolved and ten whose guests lay in another place, and no larger amount was compared. The functionals share these errors, so their spread is no bound on them. This method narrowly passed its lab check on crystals. r²SCAN (or PBEsol, for three with moments) was off by a factor of 1.32 on average, where our limit for passing is 1.35, against the measured residual resistivities of 21 crystals with 2 to 26% of vacancies or solutes. It gave 0.6 to 1.3 times the measured value, but 3.5 times for one nitride whose perfect crystal is unstable. It put in the right order all ten pairs that differ only in amount, and whose measured values differ by over 20%. None had interstitials or exchanged atoms, and none was of NiAl, TiN, Ru, Mo, Rh or Ir."], "members": [{"member": "2.9 for each 100 of all its sites, which is 6% of its Ti sites", "note": "These cells have no spin, though r²SCAN gives their host or guest moments in some of our other runs. So r²SCAN's value may not be for its own lowest state.", "r²SCAN": 39.8, "PBEsol": 41.8, "LDA": 42.3}, {"member": "5.9 for each 100 of all its sites, which is 12% of its Ti sites", "note": "These cells have no spin, though r²SCAN gives their host or guest moments in some of our other runs. So r²SCAN's value may not be for its own lowest state.", "r²SCAN": 69.8, "PBEsol": 71.9, "LDA": 72.4}, {"member": "11.8 for each 100 of all its sites, which is 24% of its Ti sites", "note": "These cells have no spin, though r²SCAN gives their host or guest moments in some of our other runs. So r²SCAN's value may not be for its own lowest state.", "r²SCAN": 108.0, "PBEsol": 111.0, "LDA": 112.0}], "agreement": {"margin": 2.0, "all methods": {"on_each_member's_sign": {"agree": 3, "disagree": 0}, "on_each_pair's_order": {"agree": 3, "disagree": 0}}, "PBEsol against r²SCAN": {"on_each_member's_sign": {"agree": 3, "disagree": 0}, "on_each_pair's_order": {"agree": 3, "disagree": 0}, "mean_difference": 2.37, "mean_absolute_difference_as_percent_of_the_mean_size": 3.3, "mean_absolute_difference_in_changes_between_members_as_percent_of_their_mean_size": 1.5}, "LDA against r²SCAN": {"on_each_member's_sign": {"agree": 3, "disagree": 0}, "on_each_pair's_order": {"agree": 3, "disagree": 0}, "mean_difference": 3.03, "mean_absolute_difference_as_percent_of_the_mean_size": 4.2, "mean_absolute_difference_in_changes_between_members_as_percent_of_their_mean_size": 2.2}}}]}